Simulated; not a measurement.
{"formula": "Na2ZnU2(C2O4)6·4H2O", "space_group": "P-1", "property": "electric field gradients and quadrupole couplings", "method": {"name": "r²SCAN+U (U = 1 eV on uranium)", "program": "dft", "known_error": "In our tests on 74 crystals, none a known magnet or with a U, 83 quadrupole couplings lay typically 10% from the measured ones, but small ones can be far off, and in four salts with nearly degenerate d orbitals Fe's Mössbauer splittings were mostly 1.6 to 3 times too large."}, "notes": ["The gradients are for atoms at rest. Vzz is the tensor's principal value of largest size. A coupling is the size of eQVzz/h, for the isotope's tabulated quadrupole moment Q (Stone, IAEA, INDC(NDS)-0833, 2021). A site's number counts its element's sites in the structure's order.", "Spin–orbit coupling is left out, which can move the gradients at and beside U. In our tests it moved some heavy elements' by next to nothing, and Bi's in Bi₂Se₃ by over half.", "The gradients are those of the magnetic state, whose order, uneven filling of the orbitals or slight distortion can give a site a gradient or an asymmetry that the structure's symmetry forbids. Where it makes a site's atoms differ, the largest is given. An NQR line leaves out the hyperfine field of that order, which would split it.", "Our tests had no ²H. Where water or a CH₃, NH₃ or NH₄ group turns, a measured coupling is an average, and can be far smaller.", "The remaining notes are on the crystal's structure and ground state.", "The ground state's moments on uranium are the spins alone, without the orbital moments that spin–orbit coupling brings. The real moments on uranium, and their order, may be quite different, or they may vanish.", "In our tests on UO₂, CeO₂ and CeF₃, the gap in r²SCAN+U was about 1 to 3 eV too narrow (against the measured gaps in Chen and Kaltsoyannis, J. Phys. Chem. C 126, 11426, 2022; Lukens et al., Chemical Science, 2023; and Itoh et al., Journal of Luminescence, 2009).", "With spin–orbit coupling a gap in r²SCAN+U is usually too narrow, so it needn't be nearer the real one than the gap without.", "r²SCAN+U can choose the wrong magnetic order, or give one to a crystal that really has none."], "caution": "Some of these results are doubtful; see the notes after them.", "values": {"sites": {"Na": {"Vzz_1e21_V_per_m2": 1.08, "asymmetry": 0.7, "Vzz_axis": "at 64° to its shortest bond (to O)", "isotope": "23Na", "quadrupole_coupling_size_MHz": 2.71, "highest_NQR_line_MHz": 1.46}, "Zn": {"Vzz_1e21_V_per_m2": 2.4, "asymmetry": 0.65, "isotope": "67Zn", "quadrupole_coupling_size_MHz": 7.07, "highest_NQR_line_MHz": 1.98}, "U": {"Vzz_1e21_V_per_m2": null}, "H1": {"Vzz_1e21_V_per_m2": 3.98, "asymmetry": 0.12, "isotope": "2H", "quadrupole_coupling_size_MHz": 0.275, "highest_NQR_line_MHz": 0.215}, "H2": {"Vzz_1e21_V_per_m2": 3.39, "asymmetry": 0.13, "isotope": "2H", "quadrupole_coupling_size_MHz": 0.234, "highest_NQR_line_MHz": 0.183}, "H3": {"Vzz_1e21_V_per_m2": 3.44, "asymmetry": 0.09, "isotope": "2H", "quadrupole_coupling_size_MHz": 0.238, "highest_NQR_line_MHz": 0.184}, "H4": {"Vzz_1e21_V_per_m2": 3.31, "asymmetry": 0.11, "isotope": "2H", "quadrupole_coupling_size_MHz": 0.229, "highest_NQR_line_MHz": 0.178}, "C1": {"Vzz_1e21_V_per_m2": 3.62, "asymmetry": 0.31}, "C2": {"Vzz_1e21_V_per_m2": 3.83, "asymmetry": 0.37}, "C3": {"Vzz_1e21_V_per_m2": 3.69, "asymmetry": 0.42}, "C4": {"Vzz_1e21_V_per_m2": 3.65, "asymmetry": 0.27}, "C5": {"Vzz_1e21_V_per_m2": 3.53, "asymmetry": 0.49}, "C6": {"Vzz_1e21_V_per_m2": 3.64, "asymmetry": 0.32}, "O1": {"Vzz_1e21_V_per_m2": -11.0, "asymmetry": 0.67, "isotope": "17O", "quadrupole_coupling_size_MHz": 6.78, "highest_NQR_line_MHz": 1.9}, "O2": {"Vzz_1e21_V_per_m2": -11.4, "asymmetry": 0.58, "isotope": "17O", "quadrupole_coupling_size_MHz": 7.06, "highest_NQR_line_MHz": 2.0}, "O3": {"Vzz_1e21_V_per_m2": -10.6, "asymmetry": 0.82, "isotope": "17O", "quadrupole_coupling_size_MHz": 6.56, "highest_NQR_line_MHz": 1.79}, "O4": {"Vzz_1e21_V_per_m2": -11.7, "asymmetry": 0.55, "isotope": "17O", "quadrupole_coupling_size_MHz": 7.26, "highest_NQR_line_MHz": 2.07}, "O5": {"Vzz_1e21_V_per_m2": -11.2, "asymmetry": 0.6, "isotope": "17O", "quadrupole_coupling_size_MHz": 6.94, "highest_NQR_line_MHz": 1.96}, "O6": {"Vzz_1e21_V_per_m2": -11.0, "asymmetry": 0.82, "isotope": "17O", "quadrupole_coupling_size_MHz": 6.83, "highest_NQR_line_MHz": 1.86}, "O7": {"Vzz_1e21_V_per_m2": -14.2, "asymmetry": 0.69, "isotope": "17O", "quadrupole_coupling_size_MHz": 8.77, "highest_NQR_line_MHz": 2.44}, "O8": {"Vzz_1e21_V_per_m2": -12.3, "asymmetry": 0.81, "isotope": "17O", "quadrupole_coupling_size_MHz": 7.64, "highest_NQR_line_MHz": 2.09}, "O9": {"Vzz_1e21_V_per_m2": 10.3, "asymmetry": 0.94, "isotope": "17O", "quadrupole_coupling_size_MHz": 6.4, "highest_NQR_line_MHz": 1.71}, "O10": {"Vzz_1e21_V_per_m2": -10.8, "asymmetry": 0.73, "isotope": "17O", "quadrupole_coupling_size_MHz": 6.66, "highest_NQR_line_MHz": 1.84}, "O11": {"Vzz_1e21_V_per_m2": -13.9, "asymmetry": 0.12, "isotope": "17O", "quadrupole_coupling_size_MHz": 8.61, "highest_NQR_line_MHz": 2.57}, "O12": {"Vzz_1e21_V_per_m2": -10.7, "asymmetry": 0.83, "isotope": "17O", "quadrupole_coupling_size_MHz": 6.6, "highest_NQR_line_MHz": 1.8}, "O13": {"Vzz_1e21_V_per_m2": -11.6, "asymmetry": 0.52, "isotope": "17O", "quadrupole_coupling_size_MHz": 7.2, "highest_NQR_line_MHz": 2.06}, "O14": {"Vzz_1e21_V_per_m2": -10.8, "asymmetry": 0.74, "isotope": "17O", "quadrupole_coupling_size_MHz": 6.66, "highest_NQR_line_MHz": 1.84}}}, "structure": {"cell": {"a": 6.456, "b": 7.834, "c": 12.825, "alpha": 76.09, "beta": 85.01, "gamma": 68.29}, "sites": [["Na", "2i", 0.2531, 0.8319, 0.2889], ["Zn", "1a", 0, 0, 0], ["U", "2i", 0.2635, 0.3349, 0.3026], ["H", "2i", 0.1547, 0.1967, 0.8302], ["H", "2i", 0.2514, 0.9865, 0.8184], ["H", "2i", 0.3174, 0.054, 0.0986], ["H", "2i", 0.4178, 0.8497, 0.076], ["C", "2i", 0.0251, 0.5907, 0.4786], ["C", "2i", 0.1889, 0.7567, 0.727], ["C", "2i", 0.195, 0.5917, 0.0588], ["C", "2i", 0.2835, 0.5499, 0.7202], ["C", "2i", 0.3065, 0.3887, 0.0416], ["C", "2i", 0.4729, 0.9307, 0.4752], ["O", "2i", 0.0188, 0.1651, 0.2717], ["O", "2i", 0.0428, 0.2857, 0.4679], ["O", "2i", 0.1327, 0.5993, 0.3921], ["O", "2i", 0.1329, 0.7267, 0.9799], ["O", "2i", 0.1467, 0.4703, 0.7237], ["O", "2i", 0.1747, 0.6023, 0.1563], ["O", "2i", 0.2039, 0.0669, 0.8705], ["O", "2i", 0.2836, 0.941, 0.1009], ["O", "2i", 0.3261, 0.2627, 0.1292], ["O", "2i", 0.3284, 0.8319, 0.7316], ["O", "2i", 0.3666, 0.3602, 0.952], ["O", "2i", 0.388, 0.9958, 0.3824], ["O", "2i", 0.485, 0.233, 0.4705], ["O", "2i", 0.4912, 0.4777, 0.712]], "relaxed_in": "r²SCAN+U (U = 1 eV on uranium)", "starting_structure": "a measured one from the Crystallography Open Database"}, "ground_state": {"method": "r²SCAN+U", "program": "dft", "energy_above_hull_meV_per_atom": 46, "magnetic_order": "antiferromagnetic", "kind_of_order_is_decided_in_this_method": false}, "notes_on_the_results": {"notes": ["In 10²¹ V/m², Vzz comes out as +14.2 (asymmetry 0.23) at U. That isn't given as a value, since the f shell may be partly filled, and this calculation can't be relied on for which of its orbitals are filled.", "Where the asymmetry is near 1, Vzz's sign and axis say little.", "The remaining notes are on the crystal's structure and ground state.", "The magnetic order is undecided, since the lowest states are too close to rank with confidence.", "The gap depends on the order: in r²SCAN+U and on the same k-points, another state, with a net moment of 4.0 μB per formula unit, has a gap that is 0.05 eV narrower.", "The electrons with a U may settle in several states, and this is the lowest that a search found in this cell.", "The ground state's band edges weren't searched for again with spin–orbit coupling, so its gap with that may be too wide."]}, "run_times": {"this_property": ["r²SCAN+U single point with electric field gradients (53 atoms, 90 k-points, spin-polarised): 6.3 min on 16 vCPUs (AMD EPYC)."]}}